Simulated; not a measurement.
{"formula": "C16H12CdN6O4", "space_group": "C2/c", "property": "relaxed structure and formation energy", "method": {"name": "r²SCAN+rVV10", "program": "dft", "known_error": "On molecular and organic crystals with hydrogen in our tests, none with a Hubbard U, it put 14 formation energies 0.1 eV per atom below their measured enthalpies, and made volumes 5% too small, on average. Its competing phases and elements may have used any of our builds. Put on one zero, their energies agreed within 0.13 meV per atom in nine of ten, but about one magnetic run in fifty ended in another state."}, "notes": ["DFT took every step of the relaxation. No distortion of lower symmetry was looked for, except any that an order of spins or orbitals brings, so the crystal may be unstable against one.", "The hull is built from a list of measured and predicted phases of these elements, in the same method. Most of those were relaxed by a learned potential and then loosely by DFT, which in a few left the potential's cell as it was.", "The formation energy leaves out zero-point energy, which matters with so much hydrogen, and in our tests those of compounds rich in N–H bonds lay 0.06 to 0.19 eV per atom below their measured enthalpies.", "An organic compound can lie far above the hull and still keep, since its bonds change only over high barriers.", "The groups are judged by their atoms' distances, and leave out bonds to metals.", "A label such as C1 counts that element's sites, in the structure's order.", "The formation energy is relative to hcp Cd, graphite, O₂ molecules, N₂ molecules and H₂ molecules.", "Our list of phases has no other structure of this formula, so none was compared.", "The gap in r²SCAN+rVV10 is typically 20 to 30% too narrow, by our tests."], "structure": {"cell": {"a": 24.046, "b": 9.487, "c": 6.908, "beta": 102.77}, "sites": [["Cd", "4e", 0, 0.0771, 0.25], ["C", "8f", 0.0493, 0.3313, 0.971], ["C", "8f", 0.0923, 0.3131, 0.1614], ["C", "8f", 0.0969, 0.1285, 0.6268], ["C", "8f", 0.1138, 0.2173, 0.4773], ["C", "8f", 0.1458, 0.3788, 0.1948], ["C", "8f", 0.1664, 0.2854, 0.5231], ["C", "8f", 0.183, 0.3659, 0.3764], ["C", "8f", 0.2015, 0.2738, 0.7229], ["O", "8f", 0.0471, 0.0696, 0.5832], ["O", "8f", 0.2464, 0.3425, 0.7814], ["N", "8f", 0.0773, 0.2329, 0.3003], ["N", "8f", 0.1308, 0.1113, 0.802], ["N", "8f", 0.1812, 0.1833, 0.842], ["H", "8f", 0.0392, 0.2295, 0.898], ["H", "8f", 0.0096, 0.3732, 0.9999], ["H", "8f", 0.065, 0.402, 0.8706], ["H", "8f", 0.1573, 0.4389, 0.0767], ["H", "8f", 0.2055, 0.1694, 0.9838], ["H", "8f", 0.224, 0.4189, 0.4076]], "relaxed_in": "r²SCAN+rVV10", "before_relaxation": {"source": "a measured one from the Crystallography Open Database", "space_group": "C2/c", "cell": {"a": 23.543, "b": 10.041, "c": 6.939, "beta": 101.73}, "sites": [["Cd", "4e", 0, 0.0706, 0.25], ["C", "8f", 0.0489, 0.3283, 0.9781], ["C", "8f", 0.0915, 0.3106, 0.1681], ["C", "8f", 0.0976, 0.1238, 0.623], ["C", "8f", 0.1137, 0.214, 0.4771], ["C", "8f", 0.1444, 0.3807, 0.2074], ["C", "8f", 0.1652, 0.2851, 0.527], ["C", "8f", 0.1812, 0.3692, 0.3864], ["C", "8f", 0.2006, 0.2718, 0.7255], ["O", "8f", 0.0474, 0.064, 0.5768], ["O", "8f", 0.2446, 0.3414, 0.7857], ["N", "8f", 0.0771, 0.227, 0.3005], ["N", "8f", 0.1308, 0.1063, 0.7957], ["N", "8f", 0.1814, 0.1811, 0.839], ["H", "8f", 0.0157, 0.2729, 0.9778], ["H", "8f", 0.037, 0.4198, 0.964], ["H", "8f", 0.0667, 0.3035, 0.8706], ["H", "8f", 0.1544, 0.4351, 0.1111], ["H", "8f", 0.2032, 0.1675, 0.9528], ["H", "8f", 0.2159, 0.4162, 0.414]]}}, "values": {"formation_energy_eV_per_atom": -0.216, "energy_above_hull_meV_per_atom": 205, "cohesive_energy_eV_per_atom": 5.16, "band_gap_eV": 2.29, "gap_is_direct": true, "least_direct_gap_eV": 2.29, "density_g_per_cm3": 2.01, "volume_Å3_per_atom": 9.85, "magnetic_order": "none", "covalent_groups_of_non_metals_per_formula_unit": {"C8H6N3O2": 2}, "dimensions_of_bonding": 1, "is_polar": false, "nearest_neighbours_Å": {"N–H": 1.03, "C–H": 1.08, "C–O": 1.25, "C–N": 1.31, "C–C": 1.38, "Cd–O": 2.26}, "neighbours": {"Cd": "4 O (2 at 2.26 and 2 at 2.33 Å) and 2 N at 2.34 Å", "C1": "3 H at 1.09 Å and 1 C at 1.49 Å", "C2 and C4": "1 N at 1.33 to 1.35 Å and 2 C at 1.39 to 1.49 Å", "C3 and C8": "1 O at 1.25 to 1.30 Å, 1 N at 1.31 to 1.35 Å and 1 C at 1.45 to 1.46 Å", "C5 and C7": "1 H at 1.08 Å and 2 C at 1.38 to 1.40 Å (C–C–C 119 to 120°)", "C6": "3 C (1 at 1.39, 1 at 1.40 and 1 at 1.45 Å)", "O1": "1 C at 1.30 Å and 2 Cd at 2.26 and 2.33 Å", "O2": "1 C at 1.25 Å", "N1": "2 C at 1.33 and 1.35 Å (119° apart) and 1 Cd at 2.34 Å", "N2": "1 C at 1.31 Å and 1 N at 1.37 Å (C–N–N 118°)", "N3": "1 H at 1.03 Å, 1 C at 1.35 Å and 1 N at 1.37 Å (C–N–N 128°)", "H1, H2, H3, H4 and H6": "1 C at 1.08 to 1.09 Å", "H5": "1 N at 1.03 Å, facing 1 O at 1.78 Å (N–H···O 173°)"}, "shortest_distances_of_other_pairs_Å": {"Cd–Cd": 3.75}, "lowest_mixture_of_other_formulas": [{"formula": "NH4CH2O2N", "space_group": "Ibam", "share_of_atoms": 0.423, "formation_energy_eV_per_atom": -0.731, "structure_is_from": "the Materials Project"}, {"formula": "C", "share_of_atoms": 0.333}, {"formula": "C3H6N6", "space_group": "P2_1/c", "share_of_atoms": 0.192, "formation_energy_eV_per_atom": -0.23}, {"formula": "CdO", "space_group": "Fm-3m", "share_of_atoms": 0.051, "formation_energy_eV_per_atom": -1.313, "structure_is_from": "the Materials Project"}], "energy_above_that_mixture_meV_per_atom": 205}, "measured": ["The calculation began from the structure of COD 7018000 (Jin et al., Dalton transactions, 2012, doi:10.1039/c1dt11846c)."], "notes_on_the_results": {"notes": ["Through its 4 O and 2 N, Cd shares edges with 2 Cd. That count leaves out C.", "The strongest bonds, judged by their lengths, form chains, and the shortest contact between those is O–H at 1.78 Å. Between atoms other than H it is O–N at 2.80 Å.", "No moments survive from a start with parallel spins.", "The band gap is direct, at the zone-boundary point k = (1, 0, 0). The valence bands are as high at a point near k = (0.22, 0.27, 0.31), to within 0.01 eV. Here k is in the reciprocal axes of the conventional cell."]}, "run_times": {"relaxation_and_ground_state": ["The learned potential PET-MAD, first guess at the structure, which DFT may not use (78 atoms): 54 s on 4 vCPUs (AMD EPYC).", "r²SCAN+rVV10 single point, 2 runs (78 atoms, 12 k-points, spin-polarised): 15 to 16 s each on 16 vCPUs (AMD EPYC).", "r²SCAN+rVV10 relaxation, 5 runs (78 atoms): from 25 s (60 k-points, 2 steps) to 64 s (15 k-points, 14 steps) on 16 vCPUs (AMD EPYC), summing to 3.4 min.", "r²SCAN+rVV10 single point with band energies, 3 runs (78 atoms, 15 k-points): from 22 s (bands at 26 k-points) to 38 s (bands at 58 k-points) on 16 vCPUs (AMD EPYC), summing to 90 s.", "Together these used 91 vCPU-minutes."]}}